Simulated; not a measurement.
{"formula": "K6BrF5", "space_group": "C2/m", "property": "relaxed structure and formation energy", "method": {"name": "r²SCAN", "program": "dft", "known_error": "On oxides and halides in our tests, it missed measured formation enthalpies by 0.07 eV per atom and volumes by 1% on average. Its competing phases and elements may have used any of our builds. Put on one zero, their energies agreed within 0.13 meV per atom in nine of ten, but about one magnetic run in fifty ended in another state."}, "notes": ["A learned potential took the relaxation's first steps, and DFT finished it. No distortion of lower symmetry was looked for, except any that an order of spins or orbitals brings, so the crystal may be unstable against one.", "The hull is built from a list of measured and predicted phases of these elements, in the same method. Most of those were relaxed by a learned potential and then loosely by DFT, which in a few left the potential's cell as it was.", "A label such as K1 counts that element's sites, in the structure's order.", "The formation energy is relative to bcc K, solid Br₂ and F₂ molecules.", "Our list of phases has no other structure of this formula, so none was compared.", "The gap of a halide in r²SCAN is typically 25 to 35% too narrow, by our tests."], "structure": {"cell": {"a": 6.871, "b": 11.816, "c": 6.814, "beta": 110.07}, "sites": [["K", "4i", 0.2701, 0, 0.7207], ["K", "8j", 0.2208, 0.3137, 0.7427], ["Br", "2a", 0, 0, 0], ["F", "2d", 0, 0.5, 0.5], ["F", "4g", 0, 0.3312, 0], ["F", "4h", 0, 0.1623, 0.5]], "relaxed_in": "r²SCAN", "before_relaxation": {"source": "a calculated one from the Alexandria database", "space_group": "C2/m", "cell": {"a": 6.989, "b": 12.052, "c": 6.919, "beta": 110.04}, "sites": [["K", "4i", 0.2692, 0, 0.7213], ["K", "8j", 0.2231, 0.3145, 0.7447], ["Br", "2a", 0, 0, 0], ["F", "2d", 0, 0.5, 0.5], ["F", "4g", 0, 0.3311, 0], ["F", "4h", 0, 0.1648, 0.5]]}}, "values": {"formation_energy_eV_per_atom": -2.709, "energy_above_hull_meV_per_atom": 63, "cohesive_energy_eV_per_atom": 3.61, "band_gap_eV": 5.75, "gap_is_direct": true, "least_direct_gap_eV": 5.75, "density_g_per_cm3": 2.62, "volume_Å3_per_atom": 21.65, "magnetic_order": "none", "dimensions_of_bonding": 3, "is_polar": false, "nearest_neighbours_Å": {"K–F": 2.53, "K–Br": 3.05}, "neighbours": {"K1": "5 F (1 at 2.53, 2 at 2.73 and 2 at 2.83 Å) and 1 Br at 3.08 Å [KF₅Br octahedron, uneven bonds, angles 84 to 97°]", "K2": "5 F at 2.55 to 2.94 Å and 1 Br at 3.05 Å [KF₅Br octahedron, uneven bonds, angles 81 to 98°]", "Br": "6 K (4 at 3.05 and 2 at 3.08 Å)", "F1": "6 K (2 at 2.53 and 4 at 2.86 Å, the nearest two 180° apart)", "F2": "6 K (2 at 2.69, 2 at 2.72 and 2 at 2.83 Å)", "F3": "6 K (2 at 2.55, 2 at 2.73 and 2 at 2.94 Å)"}, "shortest_distances_of_other_pairs_Å": {"K–K": 3.64}, "lowest_mixture_of_other_formulas": [{"formula": "KF", "space_group": "Fm-3m", "share_of_atoms": 0.833, "formation_energy_eV_per_atom": -2.929, "structure_is_from": "the Materials Project"}, {"formula": "KBr", "space_group": "Fm-3m", "share_of_atoms": 0.167, "formation_energy_eV_per_atom": -1.988, "structure_is_from": "the Materials Project"}], "energy_above_that_mixture_meV_per_atom": 63}, "notes_on_the_results": {"notes": ["The relaxed crystal is itself among the listed phases, one from Alexandria.", "No moments survive from a start with parallel spins.", "The band gap is direct, at Γ."]}, "run_times": {"relaxation_and_ground_state": ["The learned potential PET-MAD, first guess at the structure, which DFT may not use (12 atoms): 12 s on 4 vCPUs (Intel Xeon).", "r²SCAN single point, 2 runs (12 atoms): 21 s (36 k-points, spin-polarised) and 21 s (180 k-points) on 4 vCPUs (Intel Xeon).", "r²SCAN relaxation (12 atoms, 36 k-points, 4 steps): 23 s on 4 vCPUs (Intel Xeon).", "r²SCAN single point with band energies (12 atoms, 36 k-points, bands at 68 k-points): 12 s on 16 vCPUs (Intel Xeon).", "r²SCAN single point with band energies (12 atoms, 36 k-points, bands at 5 k-points): 12 s on 4 vCPUs (Intel Xeon).", "Together these used 9.1 vCPU-minutes."]}}